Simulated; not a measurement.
{"formula": "CaSnO3", "space_group": "Pnma", "property": "point defect", "of": {"defect": "Sn vacancy"}, "method": {"name": "HSE06 supercell at one k-point, with the atoms held where r²SCAN left them after a search in PBEsol, and corrected for its size", "program": "VASP 6.6.1, with our DFT code for the band gap and the permittivities, and pydefect 0.10.1 for the correction", "known_error": "This sort of defect wasn't checked systematically, but donors' levels deeper than 0.1 eV were 0.3 eV from measured ones on average, and anion vacancies' 0.5 eV; it binds localised holes less deeply than our study in r²SCAN, by up to 2 eV in the widest gaps."}, "notes": ["Charges from +4 to −4 were calculated, in a supercell of 80 atoms whose images lie 11.0 Å apart. There, at one mean-value k-point, away from Γ, VASP relaxed 80 defect structures with PBEsol, and then, with r²SCAN, the best at each charge that the defect held. A relaxation stops, often at its first step in the second functional, once it is predicted to gain under 4 meV more in the first or 8 meV in the second, and that gain is counted. One that runs out of steps may have up to 50 meV left. The size correction (after Kumagai and Oba) uses a static permittivity of 14 to 21 by axis.", "Only the nearest neighbours are listed, so longer bonds may be left out.", "The remaining notes are on the crystal's structure and ground state.", "The gap in r²SCAN is typically 20 to 30% too narrow, by our tests."], "caution": "Some of these results are doubtful; see the notes after them.", "structure": {"cell": {"a": 5.684, "b": 7.894, "c": 5.513}, "sites": [["Ca", "4c", 0.0533, 0.25, 0.4859], ["Sn", "4a", 0, 0, 0], ["O", "4c", 0.4614, 0.25, 0.6036], ["O", "8d", 0.2013, 0.5543, 0.6979]], "relaxed_in": "r²SCAN", "starting_structure": "a measured one from the Crystallography Open Database"}, "values": {"host_band_gap_eV": 4.19, "stable_charges": null, "transition_levels": [{"charges": "+4/0", "above_valence_band_eV": null, "below_conduction_band_eV": null}, {"charges": "0/-4", "above_valence_band_eV": null, "below_conduction_band_eV": null}]}, "ground_state": {"method": "r²SCAN", "program": "our DFT code", "energy_above_hull_meV_per_atom": 0, "magnetic_order": "none"}, "notes_on_the_results": {"notes": ["VASP then ran HSE06 on eight of the defect's structures and on the perfect cell, with the atoms held. Those are the states that were stable in r²SCAN or might become so, and the hybrid hasn't tested any other charge. The valence-band top is the perfect cell's highest level, moved by r²SCAN's step from its k-point to the true top, and the gap of 4.2 eV is HSE06's by our DFT code. These values leave out spin–orbit coupling, which hardly changes the ground state's gap.", "The study in r²SCAN has these doubts. The closed shell at a charge of +2 came out unstable beside a stable open one, from whose structure it wasn't started. So a lower form or spin of it may have been missed, and its energy and levels aren't settled. With the Fermi level at the conduction-band bottom, Ca on Sn's site and a distant vacancy of Ca together cost 1.3 eV less, so there this vacancy may turn into such a pair. By this method a hole also traps itself in the perfect crystal, by 0.58 eV, so no more than the rest of its depth binds it to the defect. Whether a charge more positive than −2 is stable isn't known, since that turns on an energy that this method can't give. The hybrid ran only on its structures, so a level beside a charge of +2 isn't settled here either.", "As the Fermi level rises through the gap, the defect's charge seems to go from +4 to 0, then −4. (+4/0) isn't settled, and came out 1.50 eV above the valence-band top and 2.68 eV below the conduction-band bottom. It takes more than one electron at once, and there the charge +3 lies 0.05 eV higher, +2 lies 0.17 eV higher and +1 lies at most 1.50 eV higher (which is what a free hole adds to the charge of 0), so the size of any negative U isn't known. (0/−4) isn't settled: at a charge of −2, a further hole may well be held like the one before it, but this method can't show by how much. The charge of 0 may not be stable at all, since the state at a charge of −2 may lie lower.", "Counting from the valence-band top, the study from r²SCAN's energies, in the same gap, has (+4/+3) at 1.31 eV; (+3/0) at 1.48 eV; (0/−3) unsettled at 2.07 eV; (−3/−4) at 2.51 eV. That study's energy at a charge of −3 isn't plain r²SCAN's, whose self-interaction tends to spread a carrier. The trapped hole's energy is taken from its orbital, as calculated in the same structure without that carrier. Not all of that study's levels are settled.", "At a charge of −4, its 6 nearest O (at first 2.06 Å away) move about 0.15 Å outwards. At a charge of 0, one O atom nearby moves 1.7 Å, and then has 2 O at 1.44 to 1.48 Å. At a charge of +4, one O atom nearby moves 1.7 Å, and then has 2 O at 1.48 Å, while one other O atom moves 1.7 Å, and 6 atoms have between them formed 4 O–O bonds of 1.47 Å.", "At a charge of −1, HSE06 leaves a force of 1.6 eV/Å, net of any in the perfect cell, on an atom of a localised state that misses being stable by 0.28 eV, so that state might gain up to some tenths of an eV by relaxing. With self-interaction taken out, the study in r²SCAN traps a hole 2.51 eV from the valence-band top, at a charge of −3. Methods can differ by half an eV or more on such a carrier, even on one structure.", "At a charge of 0 at least one starting structure didn't settle, or rearranged the whole cell, and is left out. At a charge of −2 or above, the vacancy's holes can bond the anions around it in many ways. So further starting structures brought those anions together, or moved one towards the empty site. The most promising new structures, if any, were also relaxed in r²SCAN, and count where it finds them clearly lower. A still lower one isn't ruled out.", "These further numbers aren't settled. By HSE06's own states, at +4, +3, +2, 0, −1, −3 and −4, (0/−4) lies 1.93 eV below the conduction-band bottom.", "HSE06 often makes so wide a gap too narrow, by a few tenths of an eV or, in the widest, by over 2 eV, so levels may lie further from one edge or both than is given, and one just inside the true gap may be missed."]}, "run_times": {"this_property": ["Our DFT code, r²SCAN single point (20 atoms, 36 k-points): 11 s on 4 vCPUs (AMD EPYC).", "Our DFT code, HSE06 single point with band energies (20 atoms, 24 k-points, bands at 3 k-points): 56 s on 16 vCPUs (AMD EPYC).", "Our DFT code, r²SCAN single point with band energies (20 atoms, 90 k-points, bands at 4 k-points): 15 s on 4 vCPUs (AMD EPYC).", "Our DFT code, r²SCAN DFPT Γ-point phonons, permittivity and Born charges with their ground state (20 atoms, 36 k-points, further k-points of its own for the field's response): 36 s on 16 vCPUs (AMD EPYC).", "pydefect, finite-size charge corrections, 91 runs: 1 to 4 s each on 4 vCPUs, summing to 3.6 min.", "Its runs, timed or not, include those on the perfect crystal, and the semilocal search for the defect's structures."]}}